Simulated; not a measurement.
{"formula": "Y3CoAlS7", "space_group": "P6_3", "property": "Bader charges", "method": {"name": "r²SCAN, with Bader's analysis of the density", "program": "our DFT code", "known_error": "In our tests on over 100 crystals, our DFT code's and VASP's mean charges of an element differed by 0.01 e in the median, and by about 0.3 e at most, in perchlorates, where our DFT code's match a calculation with all the electrons."}, "notes": ["Sites are numbered by element in the order of the structure's list, and are given only where an element's atoms differ by 0.05 e or more.", "A Bader charge is not an oxidation state: in a salt it's usually smaller, and in an alloy it also counts how the atoms share the space.", "Our own script averages the atoms' charges, and gives any maximum of the density on a bond between two like atoms of a non-metal or metalloid to those atoms.", "The remaining notes are on the crystal's structure and ground state.", "r²SCAN can choose the wrong magnetic order, or give one to a crystal that really has none."], "caution": "The crystal's structure or ground state is in some doubt; see the notes after the results.", "structure": {"cell": {"a": 9.604, "c": 6.144}, "sites": [["Y", "6c", 0.1543, 0.3776, 0], ["Co", "2a", 0, 0, 0.3213], ["Al", "2b", "1/3", "2/3", 0.4258], ["S", "2b", "1/3", "2/3", 0.7887], ["S", "6c", 0.0913, 0.5698, 0.2711], ["S", "6c", 0.1024, 0.2361, 0.5919]], "relaxed_in": "r²SCAN", "starting_structure": "a calculated one from the Materials Project"}, "values": {"mean_charges_e": {"Y": 2.06, "Co": 0.94, "Al": 2.36, "S": -1.35}, "charges_of_unlike_sites_e": {"S1": -1.45, "S2": -1.44, "S3": -1.24}, "mean_basin_volumes_Å3": {"Y": 14.5, "Co": 10.6, "Al": 4.9, "S": 26.6}}, "ground_state": {"method": "r²SCAN", "program": "our DFT code", "energy_above_hull_meV_per_atom": 30, "magnetic_order": "antiferromagnetic"}, "notes_on_the_results": {"notes": ["The remaining notes are on the crystal's structure and ground state.", "In its magnetic order, a distortion shifts atoms by up to 0.04 Å, which is averaged out in the structure that is given.", "Without a U, the gap in r²SCAN of a compound with moments on an open d shell can be several times too narrow."]}, "run_times": {"this_property": ["Our DFT code, r²SCAN single point with Bader charges (48 atoms, 48 k-points, spin-polarised): 93 s on 16 vCPUs (AMD EPYC)."]}}